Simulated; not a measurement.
{"material": "amorphous Sc₀.₈Ti₀.₂O₁.₆ on monolayer MoTe₂", "family": "amorphous insulators on monolayer channels", "design": {"channel": "MoTe2", "host": "Sc", "guest": "Ti", "share": 0.2, "nitrogen": 0}, "what": "one periodic stack of amorphous Sc₀.₈Ti₀.₂O₁.₆ and monolayer MoTe₂, with two interfaces", "formula": "Mo12Sc44Ti11H8O92Te24", "method": "A stack is periodic, with one perfect trigonal prismatic sheet of 12 formula units between the two faces of a film of the insulator. The film was melted and quenched alone by the learned potential PET-MAD, with every mass set to 25 u, and four hydrogens on each face, which extra anions balance (two H₂O in an oxide). Restraints kept it within 21 Å, the anions apart, and each hydrogen on an anion near its face. That potential, with D3's dispersion, laid the sheet on the film and set the stack's height. Then r²SCAN+rVV10 relaxed its atoms for up to about eight steps at Γ, and r²SCAN at one other k-point lined up the sheet and the film's middle by the potentials at their atoms. The insulator's edges are medians over 6 cells of the glass alone, which PET-MAD quenched and r²SCAN relaxed. They are from PBE0 with 1/ε∞ of exact exchange, in one snapshot of PET-MAD's zero-point and 300 K vibrations. The sheet is cut from the 2H crystal, as r²SCAN+rVV10 relaxes that. Its edges are the free sheet's in HSE06, each moved as spin–orbit coupling moves r²SCAN's. The code is our DFT code, but for the crystal, the spin–orbit shifts and the glass's ε∞, which are VASP's.", "check_against_measurements": {"summary": "This method failed its check, against 20 barriers for holes by photoemission on MoS₂ and WS₂ of one or more layers. A change of insulator was 1.31 eV off (root mean square), where 0.5 was allowed and predicting no change gives 1.28. The values were 1.0 eV off, and the worst, one each of TiO₂ and ZnO, 2.5 eV. Three changes of channel on silica were 0.95 eV off, against 0.57. Six conduction edges by internal photoemission were from 0.4 eV too low to 1.4 eV too high. These figures are from before hydrogen was tethered to the anions in the melt. The channel's gap, which the barrier for electrons subtracts, is unchecked, as are the density, the permittivity and the bonds.", "properties": {}}, "caveats": ["The barriers rest on the dipoles of the film's faces, which the potential and the assumed amount of hydrogen set, and the standard errors leave that out. The potential feels no long-range field, and nothing keeps a film unpolarised. So a stack's barriers are for the film's middle, between faces whose own can differ by 2 eV. An insulator that is grown on a sheet may meet it quite differently, and its screening of the sheet's gap isn't included.", "A stack has a gap if r²SCAN gives it over 0.3 eV at its one k-point. The others are averaged in, and the mean is unsound if they are the majority.", "By our own rule, a cell is partly crystallised if its cations' strongest Bragg peak is over half a perfect crystal's. Glassy ones have 0.15 to 0.4 of it, and some lie between.", "The hybrid's gaps of these glasses can miss those of real films by about 2 eV either way. Silica's is 9.9 eV against a measured 8.9 (Afanas'ev and Stesmans, 2000).", "The quick quench leaves defects in some films, such as molecules of water, or silicon with under four anions."], "this_stack": {"electron_barrier_ev": 1.588, "hole_barrier_ev": 2.576, "r2scan_gap_at_one_k_point_ev": 1.508}, "mean_of_all_stacks": {"electron_barrier_ev": 1.761, "hole_barrier_ev": 2.401, "percent_with_a_gap": 100.0}, "partly_crystallised": false, "strongest_bragg_peak_of_the_cations": 0.225, "closest_pair_across_without_hydrogen": {"atoms": "Te–O", "angstrom": 3.04}, "hydrogens_on_no_anion": 0, "quench_ps": 14.1, "structure_from_learned_potential": {"lattice_angstrom": [[12.271, 0.0, 0.0], [-6.135, 10.627, 0.0], [0.0, 0.0, 23.017]], "sites_fractional": [["Mo", 0.1183, 0.6634, 0.0772], ["Te", 0.787, 0.3319, 0.001], ["Te", 0.7852, 0.3298, 0.1558], ["Mo", 0.2811, 0.9927, 0.078], ["Te", 0.9505, 0.6619, 0.9993], ["Te", 0.9512, 0.664, 0.1549], ["Mo", 0.1183, 0.1629, 0.0778], ["Te", 0.7842, 0.829, 0.999], ["Te", 0.7846, 0.8288, 0.1544], ["Mo", 0.2851, 0.4982, 0.0782], ["Te", 0.9526, 0.164, 0.9995], ["Te", 0.9527, 0.1639, 0.1553], ["Mo", 0.449, 0.8291, 0.0767], ["Te", 0.1186, 0.4967, 0.9992], ["Te", 0.1189, 0.4979, 0.1561], ["Mo", 0.4517, 0.33, 0.0787], ["Te", 0.1174, 0.9959, 0.9992], ["Te", 0.116, 0.9959, 0.1558], ["Mo", 0.6175, 0.6625, 0.0775], ["Te", 0.2856, 0.3316, 0.0014], ["Te", 0.2845, 0.3308, 0.1563], ["Mo", 0.785, 0.9967, 0.0769], ["Te", 0.4516, 0.6627, 0.9992], ["Te", 0.4516, 0.6648, 0.1558], ["Mo", 0.6184, 0.1637, 0.0773], ["Te", 0.2831, 0.8291, 0.9983], ["Te", 0.2836, 0.8286, 0.1562], ["Mo", 0.7838, 0.4968, 0.0779], ["Te", 0.4494, 0.1609, 0.0019], ["Te", 0.449, 0.1601, 0.1553], ["Mo", 0.9513, 0.8301, 0.0769], ["Te", 0.6174, 0.4953, 0.9998], ["Te", 0.6176, 0.4968, 0.1565], ["Mo", 0.9535, 0.3311, 0.078], ["Te", 0.6177, 0.9967, 0.9995], ["Te", 0.6153, 0.9957, 0.1535], ["O", 0.1374, 0.0534, 0.4934], ["Sc", 0.5704, 0.3009, 0.7408], ["O", 0.7212, 0.4468, 0.7939], ["O", 0.1691, 0.9531, 0.2997], ["O", 0.888, 0.9054, 0.2998], ["Ti", 0.3091, 0.6447, 0.3515], ["O", 0.5183, 0.458, 0.5975], ["Sc", 0.7166, 0.8751, 0.7773], ["Sc", 0.9117, 0.0848, 0.5838], ["O", 0.6081, 0.3064, 0.8998], ["O", 0.7081, 0.8389, 0.3751], ["O", 0.9361, 0.2553, 0.4372], ["O", 0.9265, 0.4584, 0.5745], ["O", 0.1969, 0.6778, 0.8371], ["O", 0.272, 0.5279, 0.7752], ["O", 0.7058, 0.054, 0.3715], ["O", 0.5395, 0.0253, 0.5728], ["O", 0.7027, 0.6112, 0.3865], ["Sc", 0.2039, 0.3808, 0.5304], ["Sc", 0.5258, 0.9019, 0.6459], ["Sc", 0.4545, 0.711, 0.5059], ["O", 0.2101, 0.8496, 0.4285], ["Sc", 0.3402, 0.4086, 0.7327], ["Sc", 0.4036, 0.2613, 0.6065], ["O", 0.3002, 0.1725, 0.8822], ["O", 0.9575, 0.71, 0.3852], ["O", 0.1286, 0.6427, 0.6181], ["Sc", 0.2103, 0.1277, 0.8028], ["Sc", 0.0662, 0.8643, 0.4595], ["O", 0.3337, 0.3018, 0.5299], ["Sc", 0.63, 0.3174, 0.4826], ["O", 0.8069, 0.1862, 0.5801], ["Sc", 0.193, 0.8195, 0.338], ["O", 0.4843, 0.708, 0.3387], ["Sc", 0.778, 0.2421, 0.3959], ["O", 0.8791, 0.3318, 0.704], ["Sc", 0.9308, 0.5433, 0.3444], ["O", 0.4864, 0.1926, 0.6686], ["Sc", 0.2014, 0.7659, 0.6874], ["O", 0.0007, 0.6423, 0.4877], ["Sc", 0.0764, 0.4089, 0.3963], ["O", 0.8537, 0.7842, 0.4709], ["Sc", 0.6235, 0.0368, 0.8347], ["O", 0.7349, 0.2265, 0.4844], ["O", 0.5827, 0.214, 0.3982], ["O", 0.8491, 0.0161, 0.4956], ["O", 0.4863, 0.5931, 0.4447], ["O", 0.514, 0.987, 0.4517], ["Ti", 0.0054, 0.6443, 0.5681], ["O", 0.155, 0.434, 0.6129], ["O", 0.2485, 0.8868, 0.755], ["Ti", 0.5578, 0.623, 0.3743], ["Sc", 0.0092, 0.1268, 0.4474], ["O", 0.0762, 0.5777, 0.7243], ["O", 0.2951, 0.2906, 0.6636], ["O", 0.3459, 0.7311, 0.6881], ["Sc", 0.8742, 0.4991, 0.7449], ["Sc", 0.1155, 0.173, 0.6876], ["O", 0.4107, 0.5624, 0.6761], ["Ti", 0.8069, 0.9997, 0.3329], ["O", 0.3856, 0.99, 0.3453], ["O", 0.8855, 0.6695, 0.7484], ["Sc", 0.3333, 0.854, 0.8213], ["O", 0.3254, 0.1536, 0.393], ["O", 0.7192, 0.4272, 0.6819], ["O", 0.449, 0.0013, 0.8706], ["Sc", 0.5114, 0.4824, 0.5053], ["O", 0.7589, 0.4758, 0.3017], ["Sc", 0.2938, 0.6253, 0.6112], ["O", 0.6978, 0.9177, 0.8633], ["O", 0.7701, 0.0696, 0.7763], ["O", 0.8802, 0.6493, 0.5983], ["Ti", 0.4386, 0.0645, 0.4166], ["O", 0.2372, 0.4648, 0.3464], ["Sc", 0.3417, 0.9455, 0.5568], ["O", 0.3745, 0.5397, 0.5504], ["O", 0.3107, 0.7522, 0.5356], ["O", 0.48, 0.4666, 0.3407], ["O", 0.0574, 0.9468, 0.824], ["O", 0.0316, 0.2321, 0.5327], ["O", 0.6178, 0.8394, 0.6999], ["Sc", 0.466, 0.17, 0.86], ["O", 0.5051, 0.363, 0.4442], ["Sc", 0.6807, 0.5855, 0.7491], ["O", 0.1838, 0.2596, 0.7686], ["O", 0.8883, 0.882, 0.5811], ["O", 0.6723, 0.6476, 0.6597], ["Sc", 0.7634, 0.8399, 0.6512], ["Sc", 0.3356, 0.114, 0.3084], ["O", 0.924, 0.3776, 0.3484], ["Sc", 0.6737, 0.0363, 0.5166], ["Sc", 0.8543, 0.7984, 0.3723], ["Ti", 0.0993, 0.9512, 0.5992], ["O", 0.858, 0.8827, 0.7272], ["O", 0.0485, 0.6689, 0.2844], ["Sc", 0.7045, 0.4993, 0.6059], ["O", 0.9644, 0.1223, 0.3551], ["Sc", 0.3186, 0.0442, 0.6978], ["O", 0.6942, 0.503, 0.5133], ["Sc", 0.0032, 0.8551, 0.7425], ["O", 0.7591, 0.019, 0.2602], ["O", 0.3502, 0.9181, 0.6438], ["O", 0.3834, 0.1581, 0.777], ["Sc", 0.2956, 0.3374, 0.3579], ["Ti", 0.77, 0.8409, 0.5193], ["O", 0.1254, 0.8458, 0.5464], ["O", 0.0741, 0.0855, 0.6108], ["Sc", 0.019, 0.4514, 0.646], ["O", 0.5115, 0.2726, 0.2919], ["Sc", 0.561, 0.8782, 0.3982], ["O", 0.6313, 0.6847, 0.5444], ["O", 0.2741, 0.0616, 0.6042], ["O", 0.0842, 0.8497, 0.6616], ["O", 0.928, 0.1338, 0.6741], ["O", 0.4864, 0.8534, 0.7947], ["O", 0.1972, 0.2764, 0.4349], ["Sc", 0.4455, 0.6942, 0.7476], ["Sc", 0.8243, 0.6009, 0.4541], ["O", 0.3873, 0.1011, 0.4936], ["O", 0.7647, 0.1823, 0.884], ["O", 0.4854, 0.7454, 0.5975], ["O", 0.2276, 0.2022, 0.3003], ["O", 0.2912, 0.741, 0.3016], ["O", 0.591, 0.2984, 0.5699], ["Ti", 0.2902, 0.1789, 0.4709], ["O", 0.7736, 0.4342, 0.4147], ["Ti", 0.1256, 0.5397, 0.7954], ["O", 0.1513, 0.0455, 0.7229], ["Sc", 0.065, 0.0353, 0.3199], ["O", 0.0169, 0.9614, 0.4003], ["Sc", 0.7509, 0.3376, 0.8528], ["Sc", 0.1902, 0.6807, 0.4633], ["O", 0.9542, 0.4484, 0.8178], ["Sc", 0.606, 0.3982, 0.3623], ["O", 0.6503, 0.0854, 0.6798], ["O", 0.13, 0.4753, 0.4838], ["O", 0.718, 0.938, 0.5908], ["O", 0.6182, 0.8582, 0.48], ["O", 0.5079, 0.4258, 0.747], ["O", 0.6182, 0.1957, 0.8005], ["Sc", 0.921, 0.3164, 0.5191], ["O", 0.366, 0.7275, 0.4253], ["Ti", 0.8096, 0.1593, 0.7096], ["O", 0.1294, 0.5974, 0.3837], ["O", 0.6076, 0.6851, 0.7828], ["Ti", 0.5236, 0.6088, 0.6164], ["Sc", 0.6438, 0.1944, 0.6149], ["H", 0.5751, 0.2625, 0.2722], ["H", 0.7482, 0.4939, 0.2621], ["H", 0.7818, 0.973, 0.2333], ["H", 0.0981, 0.6423, 0.2625], ["H", 0.0325, 0.9136, 0.8626], ["H", 0.6442, 0.8435, 0.8856], ["H", 0.2928, 0.2217, 0.9129], ["H", 0.8382, 0.1736, 0.8834]]}, "structure_after_r2scan": {"lattice_angstrom": [[12.271, 0.0, 0.0], [-6.135, 10.627, 0.0], [0.0, 0.0, 23.017]], "sites_fractional": [["Mo", 0.0751, 0.646, 0.0801], ["Te", 0.7488, 0.3189, 0.0054], ["Te", 0.7454, 0.3164, 0.1581], ["Mo", 0.241, 0.9811, 0.0798], ["Te", 0.9098, 0.6483, 0.0016], ["Te", 0.9107, 0.6501, 0.1586], ["Mo", 0.0777, 0.1469, 0.0799], ["Te", 0.7429, 0.8144, 0.0037], ["Te", 0.7431, 0.8126, 0.1559], ["Mo", 0.2445, 0.4871, 0.08], ["Te", 0.9122, 0.1497, 0.0028], ["Te", 0.9145, 0.1498, 0.1588], ["Mo", 0.4131, 0.8167, 0.0794], ["Te", 0.0772, 0.4822, 0.0012], ["Te", 0.0801, 0.4845, 0.16], ["Mo", 0.4146, 0.3169, 0.0807], ["Te", 0.0773, 0.982, 0.0005], ["Te", 0.077, 0.9824, 0.159], ["Mo", 0.5728, 0.6439, 0.0802], ["Te", 0.2457, 0.3179, 0.0041], ["Te", 0.2452, 0.3181, 0.1573], ["Mo", 0.7436, 0.9847, 0.0807], ["Te", 0.4114, 0.6499, 0.0008], ["Te", 0.4107, 0.6507, 0.1591], ["Mo", 0.5778, 0.1466, 0.0807], ["Te", 0.2429, 0.8142, 0.0019], ["Te", 0.2442, 0.8153, 0.1571], ["Mo", 0.7424, 0.4853, 0.0808], ["Te", 0.4127, 0.1474, 0.0039], ["Te", 0.408, 0.1454, 0.158], ["Mo", 0.9141, 0.8166, 0.0798], ["Te", 0.5771, 0.4817, 0.0008], ["Te", 0.5762, 0.4821, 0.1602], ["Mo", 0.917, 0.318, 0.0817], ["Te", 0.5794, 0.9835, 0.0014], ["Te", 0.5753, 0.9811, 0.1591], ["O", 0.1499, 0.0589, 0.4906], ["Sc", 0.5755, 0.3028, 0.7394], ["O", 0.7277, 0.4503, 0.7881], ["O", 0.1803, 0.958, 0.2993], ["O", 0.8948, 0.9064, 0.2986], ["Ti", 0.3216, 0.6502, 0.3509], ["O", 0.5333, 0.4646, 0.5986], ["Sc", 0.7182, 0.8762, 0.7817], ["Sc", 0.9246, 0.088, 0.5803], ["O", 0.6084, 0.3174, 0.8963], ["O", 0.7211, 0.8438, 0.3761], ["O", 0.9488, 0.2584, 0.4354], ["O", 0.9392, 0.4608, 0.5725], ["O", 0.2008, 0.6785, 0.8333], ["O", 0.2784, 0.5303, 0.7723], ["O", 0.7196, 0.0575, 0.3737], ["O", 0.5497, 0.0313, 0.5744], ["O", 0.7154, 0.6164, 0.3873], ["Sc", 0.2169, 0.3835, 0.5278], ["Sc", 0.5327, 0.9065, 0.646], ["Sc", 0.4655, 0.7153, 0.5059], ["O", 0.2214, 0.8536, 0.428], ["Sc", 0.352, 0.4123, 0.7288], ["Sc", 0.4138, 0.2644, 0.6048], ["O", 0.3038, 0.1874, 0.8797], ["O", 0.9707, 0.7158, 0.3854], ["O", 0.1414, 0.644, 0.6161], ["Sc", 0.2136, 0.1326, 0.8013], ["Sc", 0.0776, 0.8695, 0.4582], ["O", 0.3477, 0.308, 0.5285], ["Sc", 0.6433, 0.3209, 0.4817], ["O", 0.8227, 0.1905, 0.581], ["Sc", 0.2029, 0.8238, 0.3376], ["O", 0.498, 0.7135, 0.3394], ["Sc", 0.7901, 0.2443, 0.3949], ["O", 0.9041, 0.3223, 0.7025], ["Sc", 0.9441, 0.5483, 0.3439], ["O", 0.4929, 0.1932, 0.6674], ["Sc", 0.2093, 0.7677, 0.6856], ["O", 0.0125, 0.6467, 0.4872], ["Sc", 0.0896, 0.4136, 0.3952], ["O", 0.8673, 0.7894, 0.4721], ["Sc", 0.6239, 0.0419, 0.8343], ["O", 0.7482, 0.2297, 0.4841], ["O", 0.5958, 0.2184, 0.3987], ["O", 0.8647, 0.0179, 0.4944], ["O", 0.4965, 0.5955, 0.444], ["O", 0.5258, 0.9919, 0.4515], ["Ti", 0.0168, 0.6453, 0.5675], ["O", 0.1662, 0.4324, 0.6131], ["O", 0.2508, 0.8889, 0.7533], ["Ti", 0.5692, 0.6257, 0.3739], ["Sc", 0.0196, 0.1297, 0.4441], ["O", 0.0832, 0.5779, 0.7217], ["O", 0.3055, 0.2907, 0.6623], ["O", 0.3556, 0.7358, 0.6868], ["Sc", 0.8809, 0.4946, 0.741], ["Sc", 0.1221, 0.1754, 0.6856], ["O", 0.4223, 0.5686, 0.6748], ["Ti", 0.8146, 0.999, 0.3311], ["O", 0.396, 0.9954, 0.345], ["O", 0.8953, 0.6659, 0.7434], ["Sc", 0.3351, 0.8577, 0.8205], ["O", 0.3412, 0.1645, 0.3914], ["O", 0.732, 0.3985, 0.6736], ["O", 0.4494, 0.0068, 0.8684], ["Sc", 0.5242, 0.4882, 0.5054], ["O", 0.7722, 0.483, 0.3021], ["Sc", 0.3075, 0.6253, 0.6113], ["O", 0.6955, 0.9233, 0.8662], ["O", 0.7736, 0.0705, 0.7776], ["O", 0.8913, 0.6464, 0.6005], ["Ti", 0.4501, 0.0687, 0.416], ["O", 0.251, 0.47, 0.3466], ["Sc", 0.3541, 0.9523, 0.5571], ["O", 0.3841, 0.5438, 0.5494], ["O", 0.3236, 0.7577, 0.5354], ["O", 0.4931, 0.4693, 0.3403], ["O", 0.073, 0.9468, 0.8243], ["O", 0.044, 0.2365, 0.5305], ["O", 0.6305, 0.8496, 0.701], ["Sc", 0.4663, 0.1772, 0.8601], ["O", 0.5205, 0.3698, 0.4441], ["Sc", 0.6936, 0.6009, 0.7494], ["O", 0.1904, 0.2646, 0.7645], ["O", 0.901, 0.8856, 0.5833], ["O", 0.6887, 0.6619, 0.6607], ["Sc", 0.7839, 0.8636, 0.6563], ["Sc", 0.3475, 0.1187, 0.3064], ["O", 0.9359, 0.3824, 0.3483], ["Sc", 0.6815, 0.041, 0.5184], ["Sc", 0.8657, 0.8025, 0.3717], ["Ti", 0.1053, 0.953, 0.5978], ["O", 0.8568, 0.8676, 0.7373], ["O", 0.0598, 0.674, 0.2835], ["Sc", 0.7161, 0.4964, 0.6039], ["O", 0.9738, 0.1252, 0.3516], ["Sc", 0.3216, 0.0462, 0.6956], ["O", 0.7081, 0.5061, 0.5141], ["Sc", 0.0131, 0.853, 0.7439], ["O", 0.7399, 0.0007, 0.2625], ["O", 0.3583, 0.9218, 0.6442], ["O", 0.3871, 0.1663, 0.775], ["Sc", 0.3082, 0.3415, 0.357], ["Ti", 0.7804, 0.8442, 0.5207], ["O", 0.1346, 0.8503, 0.5457], ["O", 0.0896, 0.0944, 0.6076], ["Sc", 0.0309, 0.4518, 0.6442], ["O", 0.5252, 0.2758, 0.2923], ["Sc", 0.5746, 0.8829, 0.3985], ["O", 0.6399, 0.6852, 0.5423], ["O", 0.2836, 0.0648, 0.6031], ["O", 0.0946, 0.8544, 0.6608], ["O", 0.9161, 0.0916, 0.6741], ["O", 0.4884, 0.8577, 0.7934], ["O", 0.2084, 0.2816, 0.4339], ["Sc", 0.4488, 0.6956, 0.7481], ["Sc", 0.8367, 0.6058, 0.4539], ["O", 0.3973, 0.1043, 0.4925], ["O", 0.7607, 0.1876, 0.8847], ["O", 0.4983, 0.7504, 0.5978], ["O", 0.2386, 0.2056, 0.2996], ["O", 0.3047, 0.7486, 0.302], ["O", 0.5991, 0.2997, 0.5682], ["Ti", 0.3026, 0.184, 0.4691], ["O", 0.7861, 0.4393, 0.4145], ["Ti", 0.1304, 0.539, 0.7931], ["O", 0.1528, 0.0468, 0.7216], ["Sc", 0.0741, 0.0389, 0.3161], ["O", 0.0281, 0.9658, 0.3981], ["Sc", 0.7521, 0.343, 0.8514], ["Sc", 0.2029, 0.6851, 0.4628], ["O", 0.9571, 0.4493, 0.8144], ["Sc", 0.619, 0.4018, 0.3617], ["O", 0.6589, 0.0896, 0.6804], ["O", 0.1412, 0.4792, 0.4826], ["O", 0.7296, 0.9403, 0.5882], ["O", 0.6306, 0.8635, 0.4808], ["O", 0.5255, 0.4375, 0.7395], ["O", 0.6201, 0.201, 0.8004], ["Sc", 0.9335, 0.3192, 0.5178], ["O", 0.3776, 0.7314, 0.4251], ["Ti", 0.8177, 0.1498, 0.7084], ["O", 0.1422, 0.6031, 0.3828], ["O", 0.6063, 0.6863, 0.7847], ["Ti", 0.544, 0.6196, 0.6173], ["Sc", 0.6591, 0.2109, 0.6202], ["H", 0.5876, 0.278, 0.2661], ["H", 0.7638, 0.5062, 0.2631], ["H", 0.739, 0.9363, 0.2376], ["H", 0.1106, 0.6494, 0.2612], ["H", 0.0473, 0.9184, 0.8635], ["H", 0.644, 0.853, 0.8911], ["H", 0.293, 0.2331, 0.9111], ["H", 0.834, 0.179, 0.8895]]}, "definitions": "The barrier for holes is the channel's valence edge less the insulator's, and that for electrons is the insulator's conduction edge less the channel's. By our own rule, the glass's valence edge passes over one filled level for every 20 anions, which in oxides usually puts it 0.2 to 0.7 eV under the highest, and with nitrogen can put it further. Its conduction edge passes over up to as many empty levels that are spread over fewer than ten atoms.", "run_times": ["r²SCAN and HSE06 on the channel in our DFT code, 2 runs (3 to 12 atoms): 17 to 235 s each on 16 vCPUs (AMD EPYC, Intel Xeon).", "melt, quench and vibrations of the glass with PET-MAD, 6 runs (104 atoms): 1,713 to 5,032 s each on 4 vCPUs (AMD EPYC).", "r²SCAN relaxation of the glass in our DFT code, 6 runs (104 atoms): 136 to 363 s each on 16 vCPUs (AMD EPYC).", "levels of the glass in our DFT code, once with HSE06 and twice with dielectric-dependent PBE0, 6 runs (104 atoms): 237 to 515 s each on 16 vCPUs (AMD EPYC, Intel Xeon).", "melt and quench of the film with PET-MAD, 16 runs (155 atoms): 1,728 to 3,609 s each on 4 vCPUs (AMD EPYC).", "relaxation of the sheet on the film with PET-MAD and D3, 16 runs (191 atoms): 370 to 751 s each on 4 vCPUs (AMD EPYC, Intel Xeon).", "r²SCAN+rVV10 relaxation of the stack in our DFT code, 16 runs (191 atoms): 115 to 387 s each on 16 vCPUs (AMD EPYC, Intel Xeon)."]}